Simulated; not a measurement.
{"material": "amorphous P₂O₅ on SiGe", "family": "amorphous insulators on silicon, germanium and other cubic channels", "design": {"channel": "SiGe", "host": "P", "guest": null, "share": 0.4, "nitrogen": 0}, "what": "one periodic stack of amorphous P₂O₅ and SiGe(001), with two interfaces", "formula": "Ge44O106P36Si44", "method": "A stack is periodic, with two abrupt interfaces on SiGe(001), and has no native oxide, interlayer, hydrogen or fixed charge. The insulator has just enough extra anions to take the electrons of the faces' cut bonds. The channel is an unstrained, ordered cell of eight atoms, and not a random alloy. The insulator was melted and quenched between the faces by the learned potential PET-MAD, with every mass set to 25 u, under restraints that keep the channel whole, its back bonds free of anions, the anions apart and the film unpolarised. Then r²SCAN relaxed it for up to about eight steps at one k-point, with the channel's inner planes held, and lined up the two sides by the potentials at their atoms. The insulator's edges are medians over 6 cells of the glass alone, which PET-MAD quenched and r²SCAN relaxed. They are from PBE0 with 1/ε∞ of exact exchange, in one snapshot of PET-MAD's zero-point and 300 K vibrations. The channel's edges are HSE06's at r²SCAN's lattice, with the valence edge raised as spin–orbit coupling raises r²SCAN's. The code is our DFT code, but for the channel's lattice and spin–orbit shift and the glass's ε∞, which are VASP's.", "check_against_measurements": {"summary": "This method failed its check, against internal photoemission from one group on 12 channels and photoemission from seven groups on silicon. Between channels, a change in the insulator's conduction edge over the channel's valence edge was 0.68 eV off (root mean square), where 0.5 was allowed and predicting no change gives 0.70. A change of insulator was 0.69 eV off for electrons, against 0.64, and 0.87 for holes, against 0.92. Without silica, both were about twice as far off as predicting no change. Against internal photoemission, the conduction edges of insulators other than silica lay 0.5 eV too low on silicon, on average, and 0.5 eV too high on germanium. Barriers for holes were 0.7 eV too high on average, and Al₂O₃'s and HfO₂'s on silicon 0.9 to 2.3 eV too high. Nine of the alloy channels weren't compared, SiGe among them. The channel's gap, which the barrier for electrons subtracts, is unchecked, as are the density, the permittivity and the bonds.", "properties": {}}, "caveats": ["The potential feels no long-range field, and it sets where the ions near the interface end up, and so the interface's dipole. Melting eight pairs again in r²SCAN moved their mean barriers by up to 0.7 eV, and the standard errors leave that out.", "A stack has a gap if r²SCAN gives it over 0.3 eV at its one k-point. The others are averaged in, and the mean is unsound if they are the majority.", "By our own rule, a cell is partly crystallised if its cations' strongest Bragg peak is over half a perfect crystal's. Glassy ones have 0.15 to 0.4 of it, and some lie between.", "The hybrid's gaps of these glasses can miss those of real films by about 2 eV either way. Silica's is 9.9 eV against a measured 8.9 (Afanas'ev and Stesmans, 2000)."], "this_stack": {"electron_barrier_ev": 4.643, "hole_barrier_ev": 3.385, "r2scan_gap_at_one_k_point_ev": 0.046}, "mean_of_all_stacks": {"electron_barrier_ev": 3.925, "hole_barrier_ev": 4.102, "percent_with_a_gap": 50.0}, "partly_crystallised": false, "strongest_bragg_peak_of_the_cations": 0.229, "mean_atom_of_the_channel_faces": {"bonds_to_insulator_anions": 2.312, "bonds_to_insulator_cations": 0.062, "bonds_along_the_face": 0.0, "share_with_under_four_bonds": 0.0}, "largest_force_left_ev_angstrom": 0.177, "quench_ps": 13.8, "structure_from_learned_potential": {"lattice_angstrom": [[11.106, 0.0, 0.0], [0.0, 11.106, 0.0], [0.0, 0.0, 39.954]], "sites_fractional": [["Si", 0.9795, 0.9661, 0.3491], ["Ge", 0.2888, 0.2612, 0.3452], ["Si", 0.9669, 0.4274, 0.3641], ["Ge", 0.2979, 0.7695, 0.3598], ["Si", 0.5498, 0.05, 0.3479], ["Ge", 0.7554, 0.2487, 0.3368], ["Si", 0.4833, 0.4754, 0.3457], ["Ge", 0.7676, 0.7623, 0.3453], ["Si", 0.1137, 0.3723, 0.3194], ["Ge", 0.3951, 0.1218, 0.3094], ["Si", 0.1305, 0.864, 0.3173], ["Ge", 0.3732, 0.6211, 0.3145], ["Si", 0.622, 0.383, 0.3087], ["Ge", 0.8907, 0.1109, 0.3104], ["Si", 0.6229, 0.8823, 0.3147], ["Ge", 0.8929, 0.6063, 0.3167], ["Si", 0.0085, 0.2493, 0.2791], ["Ge", 0.246, 0.9966, 0.2801], ["Si", 0.0047, 0.7464, 0.2804], ["Ge", 0.2374, 0.4989, 0.2807], ["Si", 0.5067, 0.2533, 0.2756], ["Ge", 0.7466, 0.9987, 0.2774], ["Si", 0.5009, 0.7506, 0.28], ["Ge", 0.7533, 0.5098, 0.2778], ["Si", 0.1223, 0.125, 0.2432], ["Ge", 0.3778, 0.375, 0.2432], ["Si", 0.1223, 0.625, 0.2432], ["Ge", 0.3778, 0.875, 0.2432], ["Si", 0.6223, 0.125, 0.2432], ["Ge", 0.8778, 0.375, 0.2432], ["Si", 0.6223, 0.625, 0.2432], ["Ge", 0.8778, 0.875, 0.2432], ["Si", 0.0027, 0.0, 0.2085], ["Ge", 0.2472, 0.25, 0.2085], ["Si", 0.0027, 0.5, 0.2085], ["Ge", 0.2472, 0.75, 0.2085], ["Si", 0.5027, 0.0, 0.2085], ["Ge", 0.7472, 0.25, 0.2085], ["Si", 0.5027, 0.5, 0.2085], ["Ge", 0.7472, 0.75, 0.2085], ["Si", 0.1223, 0.375, 0.1737], ["Ge", 0.3778, 0.125, 0.1737], ["Si", 0.1223, 0.875, 0.1737], ["Ge", 0.3778, 0.625, 0.1737], ["Si", 0.6223, 0.375, 0.1737], ["Ge", 0.8778, 0.125, 0.1737], ["Si", 0.6223, 0.875, 0.1737], ["Ge", 0.8778, 0.625, 0.1737], ["Si", 0.0027, 0.25, 0.139], ["Ge", 0.2472, 0.0, 0.139], ["Si", 0.0027, 0.75, 0.139], ["Ge", 0.2472, 0.5, 0.139], ["Si", 0.5027, 0.25, 0.139], ["Ge", 0.7472, 0.0, 0.139], ["Si", 0.5027, 0.75, 0.139], ["Ge", 0.7472, 0.5, 0.139], ["Si", 0.1223, 0.125, 0.1042], ["Ge", 0.3778, 0.375, 0.1042], ["Si", 0.1223, 0.625, 0.1042], ["Ge", 0.3778, 0.875, 0.1042], ["Si", 0.6223, 0.125, 0.1042], ["Ge", 0.8778, 0.375, 0.1042], ["Si", 0.6223, 0.625, 0.1042], ["Ge", 0.8778, 0.875, 0.1042], ["Si", 0.0129, 0.9927, 0.0701], ["Ge", 0.249, 0.2468, 0.0678], ["Si", 0.0038, 0.5054, 0.0683], ["Ge", 0.2452, 0.7488, 0.0708], ["Si", 0.5061, 0.0033, 0.0681], ["Ge", 0.746, 0.2468, 0.0705], ["Si", 0.5111, 0.4929, 0.07], ["Ge", 0.7478, 0.748, 0.068], ["Si", 0.1219, 0.3777, 0.0346], ["Ge", 0.3829, 0.1238, 0.0307], ["Si", 0.1087, 0.8504, 0.0347], ["Ge", 0.3819, 0.6235, 0.0404], ["Si", 0.6064, 0.3479, 0.0346], ["Ge", 0.8876, 0.1252, 0.0397], ["Si", 0.6232, 0.8752, 0.0332], ["Ge", 0.8794, 0.6272, 0.0308], ["Si", 0.9776, 0.2672, 0.0035], ["Ge", 0.2621, 0.9601, 0.0045], ["Si", 0.9366, 0.7456, 0.9808], ["Ge", 0.277, 0.4834, 0.0025], ["Si", 0.4549, 0.2574, 0.9847], ["Ge", 0.7866, 0.982, 0.0034], ["Si", 0.4747, 0.7617, 0.0036], ["Ge", 0.7594, 0.4602, 0.0063], ["O", 0.5294, 0.4576, 0.8624], ["O", 0.4332, 0.7703, 0.7792], ["O", 0.8934, 0.3028, 0.6517], ["O", 0.2061, 0.0387, 0.9676], ["O", 0.0234, 0.0341, 0.3846], ["O", 0.7395, 0.2443, 0.9196], ["O", 0.0028, 0.0174, 0.8516], ["O", 0.8704, 0.3548, 0.9904], ["O", 0.6231, 0.2126, 0.8349], ["O", 0.0023, 0.0878, 0.502], ["O", 0.7697, 0.0869, 0.9652], ["P", 0.4054, 0.76, 0.5439], ["P", 0.2965, 0.7445, 0.4798], ["O", 0.1883, 0.1261, 0.4676], ["O", 0.9671, 0.4508, 0.8145], ["O", 0.6555, 0.5524, 0.7105], ["O", 0.7622, 0.3574, 0.8019], ["P", 0.25, 0.2995, 0.9384], ["O", 0.3936, 0.7277, 0.6547], ["O", 0.6525, 0.1465, 0.3577], ["O", 0.5794, 0.2072, 0.9618], ["O", 0.1555, 0.5724, 0.9181], ["O", 0.8517, 0.338, 0.363], ["O", 0.4651, 0.7848, 0.8938], ["O", 0.3675, 0.0244, 0.4897], ["P", 0.681, 0.1482, 0.9424], ["O", 0.6702, 0.8586, 0.9618], ["P", 0.5068, 0.6656, 0.6517], ["O", 0.7889, 0.7455, 0.7143], ["O", 0.8789, 0.8684, 0.3594], ["O", 0.4647, 0.4899, 0.5845], ["O", 0.4626, 0.7688, 0.372], ["P", 0.8455, 0.3107, 0.8974], ["P", 0.4355, 0.8905, 0.8735], ["O", 0.5016, 0.4967, 0.9346], ["O", 0.771, 0.3892, 0.6029], ["O", 0.4054, 0.3607, 0.3584], ["O", 0.1915, 0.3719, 0.9655], ["O", 0.4125, 0.3924, 0.9958], ["O", 0.2793, 0.161, 0.3833], ["O", 0.032, 0.1802, 0.9742], ["P", 0.9221, 0.5565, 0.5268], ["O", 0.4571, 0.6367, 0.8297], ["O", 0.5074, 0.5294, 0.664], ["O", 0.9677, 0.3219, 0.7713], ["O", 0.2833, 0.9384, 0.3709], ["O", 0.166, 0.196, 0.9254], ["O", 0.4768, 0.0387, 0.3847], ["O", 0.6163, 0.7243, 0.6722], ["P", 0.3735, 0.7413, 0.8139], ["O", 0.5308, 0.6712, 0.4272], ["P", 0.5656, 0.8093, 0.7669], ["P", 0.3394, 0.0397, 0.3908], ["O", 0.557, 0.5566, 0.3726], ["O", 0.12, 0.4543, 0.8658], ["O", 0.5328, 0.6667, 0.9767], ["P", 0.0993, 0.0953, 0.9486], ["O", 0.3252, 0.7908, 0.5709], ["O", 0.5677, 0.7371, 0.7328], ["P", 0.3255, 0.1081, 0.4602], ["O", 0.2969, 0.637, 0.4542], ["O", 0.6805, 0.2228, 0.638], ["P", 0.0636, 0.3505, 0.8015], ["P", 0.6038, 0.4521, 0.6854], ["O", 0.5532, 0.3502, 0.7029], ["O", 0.228, 0.7369, 0.4001], ["O", 0.8218, 0.0229, 0.4157], ["P", 0.8747, 0.4244, 0.7838], ["P", 0.4245, 0.5174, 0.8489], ["O", 0.058, 0.6838, 0.9656], ["O", 0.9929, 0.1637, 0.4383], ["O", 0.5882, 0.9453, 0.863], ["O", 0.8392, 0.6068, 0.6174], ["O", 0.0305, 0.9667, 0.4454], ["P", 0.317, 0.4169, 0.7861], ["P", 0.0016, 0.487, 0.4209], ["O", 0.3924, 0.2168, 0.4538], ["P", 0.5493, 0.588, 0.5821], ["O", 0.3255, 0.5613, 0.8764], ["O", 0.1058, 0.5812, 0.4296], ["P", 0.7695, 0.3206, 0.6397], ["O", 0.833, 0.5177, 0.7619], ["O", 0.6275, 0.051, 0.9172], ["P", 0.6727, 0.6929, 0.7077], ["P", 0.5869, 0.5771, 0.9504], ["O", 0.5661, 0.6666, 0.6153], ["P", 0.2107, 0.4928, 0.8894], ["O", 0.4679, 0.8739, 0.5257], ["O", 0.2275, 0.7855, 0.9338], ["O", 0.3803, 0.8614, 0.9899], ["O", 0.7783, 0.3466, 0.8645], ["O", 0.3738, 0.5123, 0.7662], ["O", 0.9334, 0.5467, 0.3893], ["P", 0.6155, 0.0595, 0.7375], ["O", 0.9093, 0.8859, 0.9903], ["O", 0.6609, 0.7899, 0.7911], ["P", 0.9096, 0.1031, 0.8581], ["O", 0.8958, 0.4996, 0.5627], ["O", 0.9352, 0.4538, 0.4507], ["O", 0.1874, 0.8148, 0.4836], ["O", 0.3671, 0.2382, 0.9501], ["P", 0.6832, 0.9719, 0.8877], ["O", 0.1683, 0.4256, 0.7852], ["O", 0.3002, 0.5215, 0.3987], ["O", 0.3509, 0.6853, 0.5129], ["O", 0.2647, 0.6036, 0.9716], ["O", 0.9314, 0.2031, 0.8866], ["O", 0.6986, 0.5184, 0.9672], ["P", 0.7265, 0.7811, 0.9362], ["P", 0.4739, 0.9235, 0.4887], ["O", 0.8504, 0.7301, 0.9461], ["O", 0.9018, 0.4045, 0.9168], ["O", 0.7871, 0.0452, 0.8739], ["O", 0.2477, 0.7079, 0.8131], ["O", 0.6831, 0.5605, 0.5718], ["O", 0.6866, 0.1209, 0.763], ["O", 0.543, 0.9436, 0.7555], ["O", 0.339, 0.437, 0.8262], ["P", 0.1832, 0.6717, 0.9465], ["O", 0.0972, 0.2499, 0.8226], ["P", 0.95, 0.0435, 0.4184], ["O", 0.683, 0.7356, 0.3832], ["O", 0.3207, 0.014, 0.429], ["O", 0.3749, 0.0011, 0.8833], ["O", 0.0561, 0.3845, 0.3971], ["P", 0.238, 0.6125, 0.4184], ["O", 0.7114, 0.4359, 0.6611], ["P", 0.8012, 0.5206, 0.5924], ["O", 0.8519, 0.1774, 0.8286], ["O", 0.4108, 0.821, 0.4674], ["P", 0.7391, 0.269, 0.8313], ["O", 0.5874, 0.9673, 0.4763], ["O", 0.7455, 0.8571, 0.9027], ["O", 0.408, 0.8565, 0.835], ["O", 0.0497, 0.5526, 0.5189], ["P", 0.0517, 0.0848, 0.4687], ["O", 0.5222, 0.686, 0.5534], ["O", 0.8156, 0.6023, 0.51], ["O", 0.6522, 0.6696, 0.9246], ["O", 0.0183, 0.0181, 0.9299], ["P", 0.555, 0.6842, 0.3918], ["O", 0.2778, 0.3796, 0.9076]]}, "structure_after_r2scan": {"lattice_angstrom": [[11.106, 0.0, 0.0], [0.0, 11.106, 0.0], [0.0, 0.0, 39.954]], "sites_fractional": [["Si", 0.9795, 0.9592, 0.3486], ["Ge", 0.2868, 0.2563, 0.344], ["Si", 0.9705, 0.4366, 0.3608], ["Ge", 0.3262, 0.7539, 0.3663], ["Si", 0.5471, 0.0504, 0.3473], ["Ge", 0.7565, 0.2513, 0.3384], ["Si", 0.4852, 0.4684, 0.347], ["Ge", 0.7693, 0.7564, 0.3452], ["Si", 0.115, 0.3687, 0.319], ["Ge", 0.394, 0.1202, 0.3086], ["Si", 0.1205, 0.8686, 0.3122], ["Ge", 0.3761, 0.6216, 0.3146], ["Si", 0.6226, 0.3809, 0.3083], ["Ge", 0.8901, 0.1109, 0.3115], ["Si", 0.625, 0.8805, 0.3164], ["Ge", 0.8907, 0.604, 0.3159], ["Si", 0.0074, 0.2474, 0.279], ["Ge", 0.2465, 0.9968, 0.2787], ["Si", 0.9999, 0.7421, 0.2792], ["Ge", 0.2372, 0.498, 0.2812], ["Si", 0.5065, 0.2527, 0.2755], ["Ge", 0.7467, 0.9973, 0.2782], ["Si", 0.5026, 0.7538, 0.2804], ["Ge", 0.7517, 0.5076, 0.2773], ["Si", 0.1223, 0.125, 0.2432], ["Ge", 0.3778, 0.375, 0.2432], ["Si", 0.1223, 0.625, 0.2432], ["Ge", 0.3778, 0.875, 0.2432], ["Si", 0.6223, 0.125, 0.2432], ["Ge", 0.8778, 0.375, 0.2432], ["Si", 0.6223, 0.625, 0.2432], ["Ge", 0.8778, 0.875, 0.2432], ["Si", 0.0027, 0.0, 0.2085], ["Ge", 0.2472, 0.25, 0.2085], ["Si", 0.0027, 0.5, 0.2085], ["Ge", 0.2472, 0.75, 0.2085], ["Si", 0.5027, 0.0, 0.2085], ["Ge", 0.7472, 0.25, 0.2085], ["Si", 0.5027, 0.5, 0.2085], ["Ge", 0.7472, 0.75, 0.2085], ["Si", 0.1223, 0.375, 0.1737], ["Ge", 0.3778, 0.125, 0.1737], ["Si", 0.1223, 0.875, 0.1737], ["Ge", 0.3778, 0.625, 0.1737], ["Si", 0.6223, 0.375, 0.1737], ["Ge", 0.8778, 0.125, 0.1737], ["Si", 0.6223, 0.875, 0.1737], ["Ge", 0.8778, 0.625, 0.1737], ["Si", 0.0027, 0.25, 0.139], ["Ge", 0.2472, 0.0, 0.139], ["Si", 0.0027, 0.75, 0.139], ["Ge", 0.2472, 0.5, 0.139], ["Si", 0.5027, 0.25, 0.139], ["Ge", 0.7472, 0.0, 0.139], ["Si", 0.5027, 0.75, 0.139], ["Ge", 0.7472, 0.5, 0.139], ["Si", 0.1223, 0.125, 0.1042], ["Ge", 0.3778, 0.375, 0.1042], ["Si", 0.1223, 0.625, 0.1042], ["Ge", 0.3778, 0.875, 0.1042], ["Si", 0.6223, 0.125, 0.1042], ["Ge", 0.8778, 0.375, 0.1042], ["Si", 0.6223, 0.625, 0.1042], ["Ge", 0.8778, 0.875, 0.1042], ["Si", 0.0113, 0.9935, 0.0701], ["Ge", 0.2476, 0.2473, 0.068], ["Si", 0.0018, 0.5074, 0.0684], ["Ge", 0.2449, 0.7491, 0.0711], ["Si", 0.5032, 0.0051, 0.0679], ["Ge", 0.7448, 0.2471, 0.0702], ["Si", 0.5085, 0.4945, 0.0698], ["Ge", 0.7471, 0.7485, 0.0681], ["Si", 0.1186, 0.3783, 0.0352], ["Ge", 0.3759, 0.1231, 0.03], ["Si", 0.1079, 0.8503, 0.035], ["Ge", 0.3782, 0.6239, 0.0396], ["Si", 0.6051, 0.3501, 0.0338], ["Ge", 0.8855, 0.1246, 0.0392], ["Si", 0.6189, 0.8736, 0.0336], ["Ge", 0.8757, 0.6275, 0.0303], ["Si", 0.9755, 0.2683, 0.0038], ["Ge", 0.2585, 0.9589, 0.0042], ["Si", 0.9331, 0.7451, 0.9813], ["Ge", 0.2702, 0.4847, 0.0021], ["Si", 0.4586, 0.2639, 0.9886], ["Ge", 0.7828, 0.9799, 0.0038], ["Si", 0.4714, 0.7625, 0.0033], ["Ge", 0.7577, 0.4615, 0.0059], ["O", 0.4902, 0.4577, 0.8484], ["O", 0.406, 0.8078, 0.7804], ["O", 0.866, 0.3511, 0.6663], ["O", 0.201, 0.0333, 0.9668], ["O", 0.0353, 0.0184, 0.384], ["O", 0.7315, 0.2543, 0.9229], ["O", 0.9995, 0.049, 0.848], ["O", 0.8683, 0.3548, 0.9899], ["O", 0.6031, 0.2123, 0.842], ["O", 0.9726, 0.1405, 0.4962], ["O", 0.7724, 0.0885, 0.9655], ["P", 0.4062, 0.7684, 0.5439], ["P", 0.3024, 0.7278, 0.4804], ["O", 0.1637, 0.0552, 0.4705], ["O", 0.9228, 0.4726, 0.8168], ["O", 0.6678, 0.6004, 0.7019], ["O", 0.7197, 0.3693, 0.8064], ["P", 0.2546, 0.301, 0.9401], ["O", 0.3381, 0.714, 0.6492], ["O", 0.6428, 0.1534, 0.3564], ["O", 0.5772, 0.2018, 0.9648], ["O", 0.1455, 0.5678, 0.9182], ["O", 0.8491, 0.3534, 0.3617], ["O", 0.4507, 0.7862, 0.8935], ["O", 0.368, 0.0152, 0.4873], ["P", 0.6793, 0.1509, 0.9445], ["O", 0.6663, 0.8621, 0.9623], ["P", 0.4598, 0.6742, 0.6541], ["O", 0.7288, 0.8236, 0.7097], ["O", 0.8789, 0.8639, 0.3597], ["O", 0.4124, 0.5134, 0.5861], ["O", 0.4837, 0.7553, 0.3782], ["P", 0.831, 0.3218, 0.8998], ["P", 0.4262, 0.9014, 0.8772], ["O", 0.5039, 0.4979, 0.932], ["O", 0.7784, 0.3902, 0.6079], ["O", 0.405, 0.3538, 0.358], ["O", 0.1912, 0.3747, 0.9661], ["O", 0.4097, 0.4009, 0.9959], ["O", 0.2709, 0.1445, 0.3802], ["O", 0.0335, 0.1829, 0.9746], ["P", 0.8906, 0.5842, 0.5306], ["O", 0.425, 0.6631, 0.8284], ["O", 0.4749, 0.5492, 0.6732], ["O", 0.9092, 0.3739, 0.7678], ["O", 0.2941, 0.9199, 0.3688], ["O", 0.171, 0.1988, 0.9264], ["O", 0.4749, 0.0365, 0.3843], ["O", 0.5443, 0.7613, 0.6756], ["P", 0.3468, 0.7769, 0.8152], ["O", 0.5596, 0.6466, 0.4311], ["P", 0.5423, 0.8286, 0.7682], ["P", 0.3371, 0.0288, 0.3893], ["O", 0.564, 0.5411, 0.3745], ["O", 0.1103, 0.4332, 0.8684], ["O", 0.5265, 0.6653, 0.9762], ["P", 0.0984, 0.0985, 0.9484], ["O", 0.3147, 0.8142, 0.5659], ["O", 0.5428, 0.7344, 0.7377], ["P", 0.2964, 0.0874, 0.4601], ["O", 0.3103, 0.6144, 0.4565], ["O", 0.6874, 0.2255, 0.6435], ["P", 0.0163, 0.3899, 0.7953], ["P", 0.5926, 0.4855, 0.6885], ["O", 0.5678, 0.3963, 0.7139], ["O", 0.2431, 0.7282, 0.4048], ["O", 0.829, 0.0953, 0.3992], ["P", 0.8159, 0.4573, 0.7889], ["P", 0.3893, 0.5365, 0.8425], ["O", 0.0525, 0.68, 0.9659], ["O", 0.0237, 0.1737, 0.4314], ["O", 0.5803, 0.948, 0.8651], ["O", 0.8138, 0.6227, 0.6126], ["O", 0.9641, 0.9865, 0.445], ["P", 0.2527, 0.4839, 0.7786], ["P", 0.0038, 0.4887, 0.4185], ["O", 0.3254, 0.2122, 0.4542], ["P", 0.5168, 0.5908, 0.587], ["O", 0.3028, 0.5629, 0.8736], ["O", 0.1165, 0.5682, 0.4308], ["P", 0.7558, 0.3382, 0.6462], ["O", 0.7598, 0.5596, 0.7734], ["O", 0.6297, 0.0574, 0.9177], ["P", 0.6328, 0.7366, 0.7064], ["P", 0.5842, 0.5784, 0.9498], ["O", 0.5418, 0.6613, 0.621], ["P", 0.1997, 0.4843, 0.8905], ["O", 0.4789, 0.8696, 0.5228], ["O", 0.2147, 0.7836, 0.9316], ["O", 0.3754, 0.8594, 0.9888], ["O", 0.7561, 0.359, 0.868], ["O", 0.3092, 0.5697, 0.7559], ["O", 0.9507, 0.5593, 0.3864], ["P", 0.6256, 0.0705, 0.741], ["O", 0.9067, 0.8863, 0.9901], ["O", 0.632, 0.8126, 0.7941], ["P", 0.8972, 0.1188, 0.8577], ["O", 0.852, 0.4945, 0.5598], ["O", 0.9251, 0.4612, 0.4462], ["O", 0.1877, 0.7892, 0.4816], ["O", 0.3702, 0.2419, 0.9527], ["P", 0.6798, 0.9759, 0.8884], ["O", 0.1073, 0.4862, 0.7792], ["O", 0.3108, 0.5143, 0.3986], ["O", 0.3602, 0.6801, 0.5141], ["O", 0.2616, 0.6057, 0.9704], ["O", 0.9131, 0.2138, 0.8875], ["O", 0.6961, 0.5207, 0.9666], ["P", 0.7224, 0.784, 0.9368], ["P", 0.4747, 0.9155, 0.4855], ["O", 0.8453, 0.7307, 0.9467], ["O", 0.8913, 0.4172, 0.9174], ["O", 0.7843, 0.0413, 0.8718], ["O", 0.2196, 0.749, 0.8133], ["O", 0.6408, 0.5311, 0.5783], ["O", 0.6849, 0.108, 0.772], ["O", 0.5344, 0.9529, 0.7496], ["O", 0.289, 0.4838, 0.8168], ["P", 0.1759, 0.6704, 0.9459], ["O", 0.0733, 0.2839, 0.8088], ["P", 0.9486, 0.07, 0.4121], ["O", 0.7018, 0.7136, 0.3846], ["O", 0.3131, 0.0018, 0.427], ["O", 0.3746, 0.0119, 0.8903], ["O", 0.0545, 0.3851, 0.3949], ["P", 0.2487, 0.5988, 0.4207], ["O", 0.6605, 0.4496, 0.6561], ["P", 0.7758, 0.5195, 0.5932], ["O", 0.8314, 0.1976, 0.8302], ["O", 0.4105, 0.8088, 0.466], ["P", 0.7126, 0.2783, 0.8362], ["O", 0.5841, 0.959, 0.4706], ["O", 0.7424, 0.8611, 0.9034], ["O", 0.3884, 0.8833, 0.838], ["O", 0.0103, 0.5573, 0.5184], ["P", 0.0276, 0.0955, 0.4662], ["O", 0.5155, 0.6971, 0.5591], ["O", 0.7979, 0.6713, 0.5221], ["O", 0.6472, 0.6748, 0.9244], ["O", 0.0146, 0.0295, 0.9282], ["P", 0.5764, 0.6641, 0.3955], ["O", 0.281, 0.383, 0.909]]}, "definitions": "The barrier for holes is the channel's valence edge less the insulator's, and that for electrons is the insulator's conduction edge less the channel's. By our own rule, the glass's valence edge passes over one filled level for every 20 anions, which in oxides usually puts it 0.2 to 0.7 eV under the highest, and with nitrogen can put it further. Its conduction edge passes over up to as many empty levels that are spread over fewer than ten atoms.", "run_times": ["r²SCAN and HSE06 on the channel's crystal in our DFT code (8 atoms): 40 s on 16 vCPUs (AMD EPYC).", "melt, quench and vibrations of the glass with PET-MAD, 6 runs (112 atoms): 2,227 to 4,585 s each on 4 vCPUs (AMD EPYC).", "r²SCAN relaxation of the glass in our DFT code, 6 runs (112 atoms): 419 to 1,302 s each on 16 vCPUs (AMD EPYC, Intel Xeon).", "levels of the glass in our DFT code, once with HSE06 and twice with dielectric-dependent PBE0, 6 runs (112 atoms): 231 to 445 s each on 16 vCPUs (AMD EPYC, Intel Xeon).", "melt and quench of the insulator on the channel with PET-MAD, 10 runs (230 atoms): 1,187 to 2,757 s each on 16 vCPUs (AMD EPYC).", "r²SCAN relaxation of the stack in our DFT code, 10 runs (230 atoms): 268 to 618 s each on 16 vCPUs (AMD EPYC, Intel Xeon)."]}